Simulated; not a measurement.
{"formula": "Rb5K3H8", "space_group": "R-3m", "property": "relaxed structure and formation energy", "method": {"name": "r²SCAN+rVV10", "program": "dft"}, "notes": ["A learned potential took the relaxation's first steps, and DFT finished it. No distortion of lower symmetry was looked for, except any that an order of spins or orbitals brings, so the crystal may be unstable against one.", "The hull is built from a list of measured and predicted phases of these elements, in the same method. Most of those were relaxed by a learned potential and then loosely by DFT, which in a few left the potential's cell as it was.", "The formation energy leaves out zero-point energy, which matters with so much hydrogen.", "A label such as Rb1 counts that element's sites, in the structure's order.", "The formation energy is relative to bcc Rb, bcc K and H₂ molecules.", "Our list of phases has no other structure of this formula, so none was compared.", "The gap in r²SCAN+rVV10 is typically 20 to 30% too narrow, by our tests."], "structure": {"cell": {"a": 8.235, "c": 20.221}, "sites": [["Rb", "3a", 0, 0, 0], ["Rb", "3b", 0, 0, 0.5], ["Rb", "9d", 0.5, 0, 0.5], ["K", "9e", 0.5, 0, 0], ["H", "6c", 0, 0, 0.2541], ["H", "18h", 0.1638, 0.8362, 0.5862]], "relaxed_in": "r²SCAN+rVV10", "before_relaxation": {"source": "a calculated one from the Alexandria database", "space_group": "R-3m", "cell": {"a": 8.279, "c": 20.343}, "sites": [["Rb", "3a", 0, 0, 0], ["Rb", "3b", 0, 0, 0.5], ["Rb", "9d", 0.5, 0, 0.5], ["K", "9e", 0.5, 0, 0], ["H", "6c", 0, 0, 0.254], ["H", "18h", 0.164, 0.836, 0.586]]}}, "values": {"formation_energy_eV_per_atom": -0.285, "energy_above_hull_meV_per_atom": 5, "cohesive_energy_eV_per_atom": 1.89, "band_gap_eV": 3.31, "gap_is_direct": true, "least_direct_gap_eV": 3.31, "density_g_per_cm3": 2.32, "volume_Å3_per_atom": 24.74, "magnetic_order": "none", "dimensions_of_bonding": 3, "is_polar": false, "nearest_neighbours_Å": {"K–H": 2.86, "Rb–H": 2.91}, "neighbours": {"Rb1": "6 H at 2.91 Å [RbH₆ octahedron]", "Rb2": "6 H at 2.91 Å [RbH₆ octahedron]", "Rb3": "6 H (2 at 2.96 and 4 at 2.97 Å) [RbH₆ octahedron]", "K": "6 H (4 at 2.86 and 2 at 2.87 Å) [KH₆ octahedron]", "H1": "3 K at 2.87 Å and 3 Rb at 2.96 Å", "H2": "2 K at 2.86 Å and 4 Rb (2 at 2.91 and 2 at 2.97 Å)"}, "lowest_mixture_of_other_formulas": [{"formula": "RbH", "space_group": "Fm-3m", "share_of_atoms": 0.625, "formation_energy_eV_per_atom": -0.279, "structure_is_from": "the Materials Project"}, {"formula": "KH", "space_group": "Fm-3m", "share_of_atoms": 0.375, "formation_energy_eV_per_atom": -0.309, "structure_is_from": "the Materials Project"}], "energy_above_that_mixture_meV_per_atom": 5}, "notes_on_the_results": {"notes": ["The relaxed crystal is itself among the listed phases, one from Alexandria.", "No moments survive from a start with parallel spins.", "The band gap is direct, at Γ."], "on_the_method": {"known_error": "On compounds with a large volume per atom in our tests, it missed measured formation enthalpies by 0.06 eV per atom and volumes by 1.7% on average. Its competing phases and elements may have used any of our builds. Put on one zero, their energies agreed within 0.13 meV per atom in nine of ten, but about one magnetic run in fifty ended in another state."}}, "run_times": {"relaxation_and_ground_state": ["The learned potential PET-MAD, first guess at the structure, which DFT may not use (16 atoms): 12 s on 4 vCPUs (Intel Xeon).", "r²SCAN+rVV10 single point (16 atoms, 3×3×3 k-mesh, spin-polarised): 10 s on 4 vCPUs (Intel Xeon).", "r²SCAN+rVV10 relaxation, 2 runs (16 atoms): 4 s (3×3×3 k-mesh, 5 steps) and 8 s (5×5×5 k-mesh, 2 steps) on 16 vCPUs (AMD EPYC).", "r²SCAN+rVV10 single point with band energies (16 atoms, 3×3×3 k-mesh, bands at 35 k-points): 7 s on 16 vCPUs (AMD EPYC).", "r²SCAN+rVV10 single point with band energies (16 atoms, 3×3×3 k-mesh, bands at 3 k-points): 6 s on 4 vCPUs (Intel Xeon).", "Together these used 6.9 vCPU-minutes."]}}